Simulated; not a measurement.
{"formula": "Cs2UF8", "space_group": "Imm2", "property": "effective masses", "method": {"name": "r²SCAN without spin–orbit coupling or phonons, as the bare bands' conductivity masses, averaged over each edge's carriers at 300 K", "program": "The DFT code and BoltzTraP2 26.3.1"}, "notes": ["A carrier's mass is the harmonic mean over directions.", "The distance to the next band is the least at one k-point, among the states within 0.1 eV of the edge.", "A density-of-states mass gives the effective density of states at 300 K, and can lie under the conductivity mass where a band isn't parabolic.", "Values are capped at 50 mₑ. A heavier mass is only rough, and the interpolation's noise can make it far too light.", "In reality an actinide's 5f bands are much changed by spin–orbit coupling and by correlation, which are left out, so the figures for any edge that is made of them are only a rough guide.", "Coordinates of k are in the reciprocal axes of the conventional cell.", "The remaining notes are on the crystal's structure and ground state.", "In our tests against measurement, r²SCAN bound uranium's fluorides and chlorides too strongly, by 0.06 to 0.24 eV per atom, and most at its highest valences.", "Where empty 5f levels set the gap, that in r²SCAN can be far narrower than a hybrid functional's, and we haven't tested it against measurement.", "With spin–orbit coupling a gap in r²SCAN is usually too narrow, so it needn't be nearer the real one than the gap without."], "caution": "Some of these results are doubtful; see the notes after them.", "structure": {"cell": {"a": 6.333, "b": 13.116, "c": 5.295}, "sites": [["Cs", "4d", 0, 0.3173, 0], ["U", "2a", 0, 0, 0.1441], ["F", "4c", 0.2655, 0, 0.3812], ["F", "4d", 0, 0.1414, 0.3572], ["F", "8e", 0.202, 0.0975, 0.9343]], "relaxed_in": "r²SCAN", "starting_structure": "a guess, made by putting other elements into another crystal's structure, and relaxing or resizing it with learned potentials"}, "values": {"electron_mass_mₑ": "over 50", "electron_masses_by_direction_mₑ": {"along c": "over 50", "along a": "over 50", "along b": "over 50"}, "electron_density_of_states_mass_mₑ": 33, "effective_density_of_conduction_states_at_300_K_per_cm3": 4.8e+21, "conduction_bottom_at": "zone-boundary point k = (0, 1, 0)", "distance_to_the_next_conduction_band_eV": 0.03, "hole_mass_mₑ": 45, "hole_masses_by_direction_mₑ": {"along a": 41, "along b": 46, "along c": 49}, "hole_density_of_states_mass_mₑ": 26, "effective_density_of_valence_states_at_300_K_per_cm3": 3.4e+21, "valence_top_at": "near k = (0.27, 0, 0)", "distance_to_the_next_valence_band_eV": 0.0}, "ground_state": {"method": "r²SCAN", "program": "dft", "energy_above_hull_meV_per_atom": 0, "magnetic_order": "none"}, "notes_on_the_results": {"notes": ["Electrons, whose edge lies at the zone-boundary point k = (0, 1, 0): 140 mₑ along c, 390 along a and 680 along b, with a harmonic mean of 270. Their density-of-states mass, with all bands and valleys, is 33.4 mₑ. At the edge's own wavevector, the next band lies 0.11 eV higher. Among the states within 0.1 eV of the edge, that vertical distance falls to about 0.03 eV.", "The remaining notes are on the crystal's structure and ground state.", "The crystal's relaxation moved far from the starting structure."], "on_the_method": {"known_error": "We have no test on bands as narrow as its electrons' and holes', whose masses depend strongly on the functional, and whose real carriers often hop as small polarons."}}, "run_times": {"this_property": ["r²SCAN single point with band energies, 2 runs (11 atoms, 48 k-points): 12 s (bands at 1 k-point) and 24 s (bands at 48 k-points) on 4 vCPUs (Intel Xeon).", "r²SCAN single point with band energies, 3 runs (11 atoms, 48 k-points): from 32 s (bands at 96 k-points) to 65 s (bands at 320 k-points) on 16 vCPUs (Intel Xeon), summing to 2.4 min.", "BoltzTraP2, band interpolation and Boltzmann transport (11 atoms, 12 bands, 104 irreducible k-points): 5 s on 4 vCPUs (AMD EPYC).", "Together these used 40 vCPU-minutes."]}}